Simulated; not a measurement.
{"formula": "Pd3In2Bi2", "space_group": "R-3m", "property": "orbital make-up of the electronic states", "method": {"name": "r²SCAN+rVV10, with Löwdin's projections of the states", "program": "our DFT code", "known_error": "In our tests on 61 crystals, our DFT code and VASP agreed within 0.05 eV on a centre and 1 point on a share nine times in ten, but another choice of orbitals often changes a share by 10 to 60% of itself, and typically moves a centre by 0.1 eV, or by 0.3 for an early metal's d and 0.7 for a metal's p."}, "notes": ["Our DFT code projects the states on free atoms' orbitals, made orthogonal by Löwdin's method, and our own script averages over energy, so counts and shares are approximate.", "A shell's centre is the mean energy of the middle 80% of its filled states, over all its element's atoms, and its marks are the means around their 10% and 90% points. Its count includes its share of the bonds, so a formally empty shell has one too.", "Energies are from the Fermi level, and states are counted down to −12 eV, or −17 for In 5s, In 5p, Bi 6s and Bi 6p. A shell may have gaps between its marks, so its centre is a mean and needn't be a level. Weight in a distant band can pull a mark far out, and the centre too.", "Densities of states are of both spins, and are converged to about 5%, except beside narrow peaks and in dips. Those at the Fermi level are averaged over about 0.1 eV, so beside a steep edge they take in its tail.", "The rest of the states lies in shells that aren't named, such as most elements' outer s, or in no orbital, as between the atoms. Most metals' empty p shells aren't projected on, so their neighbours' counts and shares take in part of that weight.", "These states are calculated without spin–orbit coupling, which would split Bi 6p and In 5p."], "structure": {"cell": {"a": 4.545, "c": 25.338}, "sites": [["Pd", "3a", 0, 0, 0], ["Pd", "6c", 0, 0, 0.2615], ["In", "6c", 0, 0, 0.3736], ["Bi", "6c", 0, 0, 0.1196]], "relaxed_in": "r²SCAN+rVV10", "starting_structure": "a calculated one from the Alexandria database"}, "values": {"filled_shells": {"Pd 4d": {"electrons_per_atom": 9.4, "centre_eV": -3.21, "lower_mark_eV": -4.7, "upper_mark_eV": -1.8}, "In 5s": {"electrons_per_atom": 1.1, "centre_eV": -6.38, "lower_mark_eV": -8.5, "upper_mark_eV": -1.7}, "In 5p": {"electrons_per_atom": 2.0, "centre_eV": null, "lower_mark_eV": null, "upper_mark_eV": -0.7}, "Bi 6s": {"electrons_per_atom": 1.8, "centre_eV": -10.64, "lower_mark_eV": -12.1, "upper_mark_eV": -3.6}, "Bi 6p": {"electrons_per_atom": 3.0, "centre_eV": -2.95, "lower_mark_eV": -5.9, "upper_mark_eV": -0.5}}, "states_at_the_fermi_level_per_eV_per_atom": 0.39, "mean_states_per_eV_per_atom_in_ranges_from_the_fermi_level": {"−1.5 to 0 eV": 0.49, "−0.3 to 0 eV": 0.46, "0 to 0.3 eV": 0.35, "0 to 1.5 eV": 0.29}, "shares_at_the_fermi_level_percent": {"Bi 6p": 42, "Pd 4d": 25, "In 5p": 19, "In 5s": 5, "Bi 6s": 3, "the rest": 5}, "states_at_the_fermi_level_per_eV_per_atom_of_its_element": {"Pd 4d": 0.23, "In 5s": 0.069, "In 5p": 0.27, "Bi 6s": 0.045, "Bi 6p": 0.58}}, "ground_state": {"method": "r²SCAN+rVV10", "program": "our DFT code", "energy_above_hull_meV_per_atom": 54, "magnetic_order": "none"}, "notes_on_the_results": {"notes": ["Part of In 5p lies far down, among the s bands, which pull its lower mark down to −9.1 eV, and can pull its centre too, which comes out at −3.82 eV, so neither is given as a value.", "Within 1.5 eV of the Fermi level the density of states, per eV and atom and averaged over about 0.1 eV, is highest (0.62) at −1.15 eV. Within 1.5 eV of the Fermi level it is lowest (0.23) at +0.75 eV."]}, "run_times": {"this_property": ["Our DFT code, r²SCAN+rVV10 single point with density of states (7 atoms, 9×9×9 k-mesh, 17×17×17 k-mesh for the density of states): 24 s on 16 vCPUs (AMD EPYC)."]}}